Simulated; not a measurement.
{"formula": "Mg(NO3)2", "space_group": "Pa-3", "property": "band gap under pressure", "method": {"name": "r²SCAN, from cells of slightly less and more volume with the shape and atoms relaxed, at 0 K", "program": "dft", "known_error": "In our tests of r²SCAN on nine mostly stiff crystals without moments, the gap's dE/d ln V was on average 1.0 eV from the measured one and its dE/dP 7 meV per GPa, though a soft crystal's error per GPa can be many times that."}, "notes": ["The remaining notes are on the crystal's structure and ground state.", "The gap in r²SCAN is typically 20 to 30% too narrow, by our tests."], "structure": {"cell": {"a": 7.552}, "sites": [["Mg", "4a", 0, 0, 0], ["N", "8c", 0.3227, 0.3227, 0.3227], ["O", "24d", 0.0617, 0.705, 0.3243]], "relaxed_in": "r²SCAN", "starting_structure": "a calculated one from the Materials Project"}, "values": {"gap_slope_with_pressure_meV_per_GPa": 27.4, "gap_slope_with_log_volume_eV": -1.17, "least_direct_gap_slope_with_log_volume_eV": -1.19, "hydrostatic_bulk_modulus_GPa": 42.6}, "ground_state": {"method": "r²SCAN", "program": "dft", "energy_above_hull_meV_per_atom": 0, "band_gap_eV": 4.42, "magnetic_order": "none"}, "notes_on_the_results": {"notes": ["With 2% less and more volume (steps of 0.02 in ln V), and the shape and atoms relaxed, the pressure changes by +0.89 and −0.82 GPa, which is a bulk modulus of 42.6 GPa.", "The r²SCAN gap changes by +22 meV when squeezed and by −25 meV when stretched, so dE/d ln V is −1.17 eV and dE/dP is 27.4 meV per GPa.", "The least direct gap changes by +23 meV when squeezed and by −25 meV when stretched, so its dE/d ln V is −1.19 eV and its dE/dP is 27.9 meV per GPa.", "The remaining notes are on the crystal's structure and ground state.", "An estimate puts this formula's other structure higher. It rests on a stored DFT result in the DFT code's r²SCAN+rVV10, shifted by a fit to the scale of the DFT code's r²SCAN. Only the shift depends on a structure that a learned potential relaxed."]}, "run_times": {"this_property": ["r²SCAN relaxation in a fixed cell, 3 runs (36 atoms, 5×5×5 k-mesh): from 7 s (1 step) to 21 s (5 steps) on 16 vCPUs (AMD EPYC), summing to 46 s.", "r²SCAN single point with band energies, 3 runs (36 atoms, 3×3×3 k-mesh): from 7 s (bands at 20 k-points) to 10 s (bands at 19 k-points) on 16 vCPUs (AMD EPYC), summing to 25 s.", "Together these used 19 vCPU-minutes."]}}